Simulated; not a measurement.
{"title": "First ligand exchange, on α-cristobalite SiO₂(101) with 4.9 single silanols per nm²: HfCp(NMe₂)₃ binds at O–H and loses NMe₂ as HNMe₂", "sort": "first ligand exchange", "process": "Steps of this sort occur in a precursor's half-cycle of atomic layer deposition. These molecules and this surface are one of many combinations that were calculated for comparison, and need not be a working process.", "equation": "O–H* + HfCp(NMe₂)₃ → O–Hf(C₅H₅)(NMe₂)₂* + HNMe₂", "notation": "A star marks what is bound to the surface. Cp is cyclopentadienyl and NMe₂ is dimethylamido.", "surface": "α-cristobalite SiO₂(101) with 4.9 single silanols per nm²", "molecules": ["HfCp(NMe₂)₃, (cyclopentadienyl)tris(dimethylamido)hafnium", "HNMe₂, dimethylamine"], "series": [{"series": "on several surfaces: HfCp(NMe₂)₃ binds at X–H and loses NMe₂ as HNMe₂", "what_changes": "the surface", "here": "α-cristobalite SiO₂(101) with 4.9 single silanols per nm²"}, {"series": "on α-cristobalite SiO₂(101) with 4.9 single silanols per nm²: M(C₅H₅)(NMe₂)₃ binds at O–H and loses NMe₂ as HNMe₂", "what_changes": "the central atom M", "here": "Hf"}, {"series": "on α-cristobalite SiO₂(101) with 4.9 single silanols per nm²: a precursor of Hf binds at O–H and loses NMe₂ as HNMe₂", "what_changes": "the rest of the precursor", "here": "HfCp(NMe₂)₃"}, {"series": "on α-cristobalite SiO₂(101) with 4.9 single silanols per nm²: HfCp(NMe₂)₃ binds at O–H and loses L as HL", "what_changes": "which ligand L reacts", "here": "NMe₂"}], "method": {"slab": "The slab was cut from the bulk crystal, with two sheets of tetrahedra. Its lowest layers are held at the bulk's places, and their cut bonds are capped with H. Its top was annealed with the learned potential PET-MAD-S 1.6, and r²SCAN+rVV10 then chose among several forms. The cell has r²SCAN+rVV10's own lattice constants. For this record DFT relaxed all but the 40 held atoms of the slab's 112 (Si₃₂H₁₆O₆₄), in a periodic cell of 12.86 by 12.86 Å at 99° (1.63 nm²) that is 27.5 Å high.", "dft": "Plane-wave PAW DFT in our DFT code, with a cutoff of 540 eV (around which the plane waves fade out), the Γ point alone, Gaussian smearing of 0.01 eV and a dipole correction. Each gas is one molecule in a box, at the same cutoff. Structures were converged on r²SCAN+rVV10's own forces, to 0.03 eV/Å unless a doubt says otherwise, by our optimiser, in which a learned potential only chooses the next point. Each energy is then a single point with a search for lower electronic states, magnetic ones included. The values in HSE06-D3(BJ), rev-vdW-DF2, RPBE and ωB97M-V are such single points on r²SCAN+rVV10's structures, and not those methods' own minima or saddles. RPBE has no dispersion term, so can put a state that dispersion binds, as it does a large adsorbed molecule, far too high.", "search": "Paths were searched with the potential PET-MAD (PET-MAD-S 1.6, learned from r²SCAN without spin), with D3(BJ) added. From 16 choices of reacting atoms it relaxed 257 poses with the bonds half made, tried to climb from 33 of them to saddles, and drove the bonds from 20 other starts, and found 50 paths, repeats included. The choices were of these sorts: at an OH bonded to one Si, with that group's own hydrogen; at an OH bonded to one Si, with the proton of a neighbour, an OH bonded to one Si; at an OH bonded to one Si, with that group's own hydrogen, from a start that also touches an OH bonded to one Si. A second learned potential made 186 further searches for saddles and relaxed 200 poses of the adsorbed gas. The path that is given began as the second potential's proposal. 9 of the lowest paths were then tried in DFT. The record gives one that runs downhill from the gas if there is one, and otherwise the lowest, preferring those without side reactions. Each saddle has a negative curvature in DFT, and was followed down on both sides. A lower path, or another reaction altogether, may exist. Any barrier between the gas and the path's start wasn't searched for in DFT.", "zero_point_terms": "They are harmonic, from the vibrations of 13 atoms at and around the reacting bonds, with all the others held. Each is for r²SCAN+rVV10's own states, and needn't suit a method whose value is between others. None is given for a value whose free molecule isn't wholly among those atoms.", "warnings": "The optimiser's points go through the program's interface for dynamics, which can warn of a trajectory's energy whenever the search jumps to an unrelated structure. A real change of electronic state at a given structure shows against its single point, and is then listed as a doubt."}, "known_errors": ["This sort of step missed our check against measurements. Against 4 measured apparent activation energies, of silanes with silica's OH and of water with Al–CH₃, with zero-point terms added, r²SCAN+rVV10 was off by 0.27 eV on average (31% of their mean size), and too low in 2. On the same structures the error was 0.26 eV (30%) in HSE06-D3(BJ), 0.28 eV (33%) in rev-vdW-DF2, 0.48 eV (56%) in RPBE. Of 5 differences over 0.3 eV between those cases, r²SCAN+rVV10 had the right sign in 3, and was off by 0.45 eV (55%) on average. One reference was measured in supercritical CO₂, and one is our slope through two measured rates. No barrier of a metal precursor, or on a nitride, was checked. As a rough test of energies, one molecule's ligand exchanges in r²SCAN+rVV10 released this share of a whole cycle's measured heat, which includes the film's condensation: 72% for Al₂O₃.", "In 97 random steps of this kind, searched with one potential, a second search with twice the tries found a path more than 0.1 eV lower, or one with no barrier, in 16, where barriers averaged 0.9 eV. Three slower ones hadn't ended, and neither search can find a mechanism that wasn't among its routes.", "On our structures, mostly of non-metals, VASP's single points repeated 133 of r²SCAN+rVV10's barriers to 0.008 eV on average (1% of their mean size), and 159 reaction energies to 0.012 eV (1%). A finer k-mesh moved such values by under 0.01 eV on average (under 1%), and by 0.17 eV at most.", "Energies are electronic ones, extrapolated to no smearing, with no zero-point, thermal or entropy terms and no spin–orbit coupling. They hold for this slab and coverage, and the slab's size wasn't varied for this case."], "doubts": ["Some of these results are doubtful; see the notes after them."], "reacting_bonds": {"site_and_mechanism": "at an OH bonded to one Si, with that group's own hydrogen", "bonds_to_form": ["H109–N134", "Hf113–O105"], "bonds_to_break": ["O105–H109"], "bonds_free_to_break_or_stay": ["Hf113–N134"]}, "outcome": "One saddle was found on the path. The path's largest rise is from the path's end to the products apart.", "values": [{"quantity": "barrier", "definition": "The energy of the saddle less that of the adsorbed complex. The path itself starts 0.03 eV above the latter, and no barrier between those two was calculated.", "eV": {"r²SCAN+rVV10": 0.06, "HSE06-D3(BJ)": 0.1, "rev-vdW-DF2": 0.03, "RPBE": 0.02, "ωB97M-V": 0.12}, "agreement": "The slab's 4 methods with dispersion span 0.09 eV.", "zero_point_term_to_add_eV": {"r²SCAN+rVV10": -0.08}}, {"quantity": "saddle's energy from the gas", "definition": "The energy of the saddle less that of the reactants apart. It's negative where the saddle lies below the gas's level.", "eV": {"r²SCAN+rVV10": -1.04, "HSE06-D3(BJ)": -1.07, "rev-vdW-DF2": -0.93, "RPBE": 0.21, "ωB97M-V": -0.98}, "agreement": "The slab's 4 methods with dispersion agree on the sign, and span 0.14 eV, or 13% of r²SCAN+rVV10's value. RPBE, without dispersion, has the opposite sign to r²SCAN+rVV10."}, {"quantity": "reverse barrier", "definition": "The energy of the saddle less that of the path's end.", "eV": {"r²SCAN+rVV10": 1.22, "HSE06-D3(BJ)": 1.19, "rev-vdW-DF2": 1.04, "RPBE": 0.35, "ωB97M-V": 1.39}, "agreement": "The slab's 4 methods with dispersion span 0.35 eV, or 29% of r²SCAN+rVV10's value.", "zero_point_term_to_add_eV": {"r²SCAN+rVV10": -0.19}}, {"quantity": "largest rise", "definition": "Each method's own largest rise from one state to a later one, between the reactants and the products, among the states that it calculated. In r²SCAN+rVV10 it's from the path's end to the products apart.", "eV": {"r²SCAN+rVV10": 0.71, "HSE06-D3(BJ)": 0.58, "rev-vdW-DF2": 0.59, "RPBE": 0.21, "ωB97M-V": 0.78}, "agreement": "The slab's 4 methods with dispersion span 0.20 eV, or 28% of r²SCAN+rVV10's value.", "zero_point_term_to_add_eV": {"r²SCAN+rVV10": -0.11}}, {"quantity": "adsorption energy", "definition": "The energy of the adsorbed complex less that of the reactants apart. It's negative where the gas binds, before it reacts. Only places near the reacting sites were searched.", "eV": {"r²SCAN+rVV10": -1.1, "HSE06-D3(BJ)": -1.16, "rev-vdW-DF2": -0.96, "RPBE": 0.19, "ωB97M-V": -1.1}, "agreement": "The slab's 4 methods with dispersion agree on the sign, and span 0.20 eV, or 18% of r²SCAN+rVV10's value. RPBE, without dispersion, has the opposite sign to r²SCAN+rVV10."}, {"quantity": "reaction energy", "definition": "The energy of the products apart less that of the reactants apart. It's negative where the step releases energy. The surface after was relaxed from this path's end, and may not be in its lowest form.", "eV": {"r²SCAN+rVV10": -1.55, "HSE06-D3(BJ)": -1.67, "rev-vdW-DF2": -1.38, "RPBE": -0.75, "ωB97M-V": -1.59}, "agreement": "The slab's 4 methods with dispersion agree on the sign, and span 0.29 eV, or 19% of r²SCAN+rVV10's value. RPBE, without dispersion, has the same sign as r²SCAN+rVV10."}, {"quantity": "reaction energy to the lowest product found", "definition": "The same equation's energy, to the lowest product of a separate search over sites and conformers, which a learned potential proposed and DFT relaxed. No path to that product was calculated. This case's series take this value. Its route or site, before it relaxed: at an OH bonded to one Si, with that group's own hydrogen, from a start that also touches an OH bonded to one Si. In it O98 is bonded to Si74 and Hf113; O105 is bonded to H109 and Si81.", "eV": {"r²SCAN+rVV10": -1.8, "HSE06-D3(BJ)": -1.89, "rev-vdW-DF2": -1.65, "RPBE": -0.83, "ωB97M-V": -1.83}, "agreement": "The slab's 4 methods with dispersion agree on the sign, and span 0.24 eV, or 13% of r²SCAN+rVV10's value. RPBE, without dispersion, has the same sign as r²SCAN+rVV10."}, {"quantity": "reaction energy before anything leaves", "definition": "The energy of the path's end less that of the reactants apart.", "eV": {"r²SCAN+rVV10": -2.26, "HSE06-D3(BJ)": -2.25, "rev-vdW-DF2": -1.97, "RPBE": -0.14, "ωB97M-V": -2.37}, "agreement": "The slab's 4 methods with dispersion agree on the sign, and span 0.40 eV, or 18% of r²SCAN+rVV10's value. RPBE, without dispersion, has the same sign as r²SCAN+rVV10."}, {"quantity": "desorption energy of what leaves", "definition": "The energy of the products apart less that of the path's end. It includes the surface's relaxation afterwards, and no barrier to it was searched for.", "eV": {"r²SCAN+rVV10": 0.71, "HSE06-D3(BJ)": 0.58, "rev-vdW-DF2": 0.59, "RPBE": -0.62, "ωB97M-V": 0.78}, "agreement": "The slab's 4 methods with dispersion agree on the sign, and span 0.20 eV, or 28% of r²SCAN+rVV10's value. RPBE, without dispersion, has the opposite sign to r²SCAN+rVV10.", "zero_point_term_to_add_eV": {"r²SCAN+rVV10": -0.11}}], "rate_constants": {"about": "log₁₀ of rates in s⁻¹ over one saddle at one site, by harmonic transition-state theory. Each takes its method's energies, and r²SCAN+rVV10's quantum vibrations of the atoms that the zero-point terms cover, with those under 50 cm⁻¹ raised to that. The spread is that of the methods with dispersion. It isn't the whole error, since tunnelling, other paths, anharmonic motion and the other atoms' entropy are left out. None is given where a barrier is too low for the theory, or from a molecule that the method binds by under 3kT. They haven't been checked against measurements, and aren't rates of growth or etching.", "tables": [{"of": "From the adsorbed complex over the saddle. The molecule can desorb instead, so this doesn't rank gases by how readily they react. Another stretch of the step rises by more than this barrier, so the whole step can be slower.", "rates": [{"celsius": 100, "log10_per_second": {"r²SCAN+rVV10": null, "HSE06-D3(BJ)": null, "rev-vdW-DF2": null, "RPBE": null, "ωB97M-V": 11.5}}, {"celsius": 200, "log10_per_second": {"r²SCAN+rVV10": null, "HSE06-D3(BJ)": null, "rev-vdW-DF2": null, "RPBE": null, "ωB97M-V": 11.6}}, {"celsius": 300, "log10_per_second": {"r²SCAN+rVV10": null, "HSE06-D3(BJ)": null, "rev-vdW-DF2": null, "RPBE": null, "ωB97M-V": 11.7}}, {"celsius": 400, "log10_per_second": {"r²SCAN+rVV10": null, "HSE06-D3(BJ)": null, "rev-vdW-DF2": null, "RPBE": null, "ωB97M-V": 11.8}}]}, {"of": "Backwards from the path's end over the saddle. The molecule can desorb instead, so this doesn't rank gases by how readily they react.", "rates": [{"celsius": 100, "log10_per_second": {"r²SCAN+rVV10": -1.1, "HSE06-D3(BJ)": -0.6, "rev-vdW-DF2": 1.4, "RPBE": null, "ωB97M-V": -3.4}, "spread_in_decades": 4.8}, {"celsius": 200, "log10_per_second": {"r²SCAN+rVV10": 1.9, "HSE06-D3(BJ)": 2.3, "rev-vdW-DF2": 3.9, "RPBE": null, "ωB97M-V": 0.1}, "spread_in_decades": 3.8}, {"celsius": 300, "log10_per_second": {"r²SCAN+rVV10": 3.9, "HSE06-D3(BJ)": 4.2, "rev-vdW-DF2": 5.5, "RPBE": null, "ωB97M-V": 2.4}, "spread_in_decades": 3.1}, {"celsius": 400, "log10_per_second": {"r²SCAN+rVV10": 5.3, "HSE06-D3(BJ)": 5.6, "rev-vdW-DF2": 6.7, "RPBE": null, "ωB97M-V": 4.0}, "spread_in_decades": 2.7}]}]}, "states": {"about": "All of these are r²SCAN+rVV10's, unless a key names another method. An atom's number is its place in the cell, and a bonded neighbour is any atom within about 1.3 times the sum of the covalent radii, which at a saddle can be a mere contact. Energies count from the surface before the step, with any arriving gas far away. An imaginary wavenumber is from DFT's curvature along a direction that the optimiser's model gave, so its size is a lower limit. Stiff vibrations are the harmonic ones above 1300 cm⁻¹, of the atoms around the reacting bonds alone. A slab's gap and edges are those of the whole thin slab at its k-points, surface states and underside included, so they aren't the material's own. Where a molecule has no bound empty level, its LUMO is a state of its box. The dipole is the whole cell's, and is positive where its positive end is on top.", "in_order": [{"state": "the surface before the step", "is": "a minimum", "lengths_Å": {"O105–H109": 0.96}, "stiff_vibrations_per_cm": [3799], "bonded_neighbours_Å": {"O105": "H109 0.96, Si81 1.63", "H109": "O105 0.96"}, "bader_charges_e": {"O105": -1.45, "H109": 0.62}, "gap_eV": {"r²SCAN+rVV10": 6.72, "HSE06-D3(BJ)": 7.77}, "band_edges_from_the_vacuum_eV": {"r²SCAN+rVV10": {"highest_filled": -8.31, "lowest_empty": -1.59}, "HSE06-D3(BJ)": {"highest_filled": -9.17, "lowest_empty": -1.4}}, "dipole_e_Å": -0.08}, {"state": "the arriving gas", "is": "a molecule of HfC₁₁H₂₃N₃", "lengths_Å": {"Hf113–N134": 2.05}, "bonded_neighbours_Å": {"Hf113": "N143 2.04, N125 2.04, N134 2.05, C117 2.51, C116 2.53, C118 2.54, C114 2.55, C115 2.56", "N134": "C133 1.44, C135 1.45, Hf113 2.05"}, "bader_charges_e": {"Hf113": 2.35, "N134": -1.26}, "homo_lumo_gap_eV": {"r²SCAN+rVV10": 3.76, "HSE06-D3(BJ)": 4.56}}, {"state": "the adsorbed complex", "is": "a minimum off the path, the lowest that was found with the gas whole, which may lie at another site", "energy_eV": -1.1, "lengths_Å": {"Hf113–N134": 2.03, "N143–H102": 1.68, "Hf113–H102": 2.9}, "bonded_neighbours_Å": {"H102": "O98 1.02", "Hf113": "N125 2.02, N134 2.03, N143 2.10, C117 2.48, C116 2.50, C118 2.54, C115 2.54, C114 2.58", "N134": "C135 1.45, C133 1.45, Hf113 2.03", "N143": "C142 1.46, C144 1.46, Hf113 2.10"}, "bader_charges_e": {"H102": 0.61, "Hf113": 2.35, "N134": -1.25, "N143": -1.27, "sum over the atoms from the gas": 0.12}, "gap_eV": {"r²SCAN+rVV10": 4.14, "HSE06-D3(BJ)": 4.89}, "dipole_e_Å": 0.65}, {"state": "the path's start", "is": "a minimum", "energy_eV": -1.07, "lengths_Å": {"H109–N134": 1.6, "Hf113–O105": 3.63, "O105–H109": 1.04, "Hf113–N134": 2.11}}, {"state": "the saddle", "is": "a saddle", "energy_eV": -1.04, "lengths_Å": {"H109–N134": 1.3, "Hf113–O105": 3.54, "O105–H109": 1.2, "Hf113–N134": 2.16}, "angles_deg": {"O105–H109–N134": 174, "Hf113–N134–H109": 99, "H109–O105–Hf113": 38, "N134–Hf113–O105": 44}, "imaginary_wavenumber_per_cm": 549, "bonded_neighbours_Å": {"O105": "H109 1.20, Si81 1.59", "H109": "O105 1.20, N134 1.30", "Hf113": "N125 2.01, N143 2.02, N134 2.16, C117 2.47, C118 2.49, C116 2.53, C114 2.53, C115 2.57, C124 2.84", "N134": "H109 1.30, C135 1.47, C133 1.47, Hf113 2.16"}, "bader_charges_e": {"O105": -1.54, "H109": 0.57, "Hf113": 2.35, "N134": -1.25}, "gap_eV": {"r²SCAN+rVV10": 4.14, "HSE06-D3(BJ)": 4.99}, "dipole_e_Å": 1.07}, {"state": "the path's end", "is": "a minimum", "energy_eV": -2.26, "lengths_Å": {"H109–N134": 1.02, "Hf113–O105": 2.03, "O105–H109": 2.55, "Hf113–N134": 2.45}, "bonded_neighbours_Å": {"O105": "Si81 1.59, Hf113 2.03", "H109": "N134 1.02", "Hf113": "O105 2.03, N125 2.06, N143 2.16, N134 2.45, C117 2.48, C118 2.49, C116 2.51, C114 2.53, C115 2.54", "N134": "H109 1.02, C135 1.47, C133 1.48, Hf113 2.45"}, "bader_charges_e": {"O105": -1.55, "H109": 0.4, "Hf113": 2.46, "N134": -1.11}, "gap_eV": {"r²SCAN+rVV10": 3.85, "HSE06-D3(BJ)": 4.69}, "dipole_e_Å": 0.64}, {"state": "the surface after the step", "is": "a minimum", "lengths_Å": {"Hf113–O105": 1.96}, "bonded_neighbours_Å": {"O105": "Si81 1.59, Hf113 1.96", "Hf113": "O105 1.96, N125 2.01, N143 2.08, C117 2.47, C118 2.48, C116 2.52, C114 2.53, C115 2.55, C124 2.79"}, "bader_charges_e": {"O105": -1.53, "Hf113": 2.42}, "gap_eV": {"r²SCAN+rVV10": 4.29, "HSE06-D3(BJ)": 4.99}, "band_edges_from_the_vacuum_eV": {"r²SCAN+rVV10": {"highest_filled": -5.21, "lowest_empty": -0.92}, "HSE06-D3(BJ)": {"highest_filled": -5.8, "lowest_empty": -0.81}}, "dipole_e_Å": 0.63}, {"state": "the leaving gas", "is": "a molecule of C₂H₇N", "lengths_Å": {"H109–N134": 1.01}, "bonded_neighbours_Å": {"H109": "N134 1.01", "N134": "H109 1.01, C133 1.45, C135 1.45"}, "bader_charges_e": {"H109": 0.34, "N134": -1.03}, "homo_lumo_gap_eV": {"r²SCAN+rVV10": 5.15, "HSE06-D3(BJ)": 5.61}}]}, "structures": {"about": "Positions in Å of the reacting groups and the atoms that hold them, with the vacuum along +z. The slab is periodic in its plane, so two bonded atoms may be printed a cell apart. The minima and saddles are r²SCAN+rVV10's.", "the path's start": "Si81 5.11 12.22 12.75; O105 5.01 11.36 14.11; H109 5.53 11.69 14.95; Hf113 4.77 12.80 17.43; C114 3.20 14.81 17.53; C115 4.27 15.22 16.70; C116 4.26 14.42 15.54; C117 3.18 13.50 15.66; C118 2.52 13.76 16.89; H119 2.95 15.23 18.49; H120 4.98 16.01 16.90; H121 4.94 14.49 14.71; H122 2.92 12.73 14.94; H123 1.66 13.22 17.27; C124 6.59 12.57 19.62; N125 5.65 13.55 19.08; C126 5.72 14.79 19.83; H127 7.63 12.92 19.55; H128 6.38 12.35 20.67; H129 6.52 11.62 19.07; H130 5.05 15.53 19.41; H131 5.45 14.63 20.88; H132 6.74 15.21 19.81; C133 6.87 10.66 16.48; N134 6.35 12.02 16.27; C135 7.45 12.90 15.86; H136 6.06 9.99 16.77; H137 7.32 10.28 15.56; H138 7.64 10.63 17.26; H139 7.92 12.53 14.94; H140 7.09 13.91 15.66; H141 8.23 12.95 16.63; C142 3.22 10.27 17.06; N143 3.88 11.09 18.06; C144 3.64 10.61 19.40; H145 2.13 10.25 17.20; H146 3.43 10.63 16.05; H147 3.57 9.23 17.11; H148 4.12 11.25 20.13; H149 4.03 9.59 19.53; H150 2.57 10.57 19.63", "the saddle": "Si81 5.10 12.19 12.77; O105 5.02 11.35 14.12; H109 5.68 11.69 15.05; Hf113 4.79 12.72 17.38; C114 3.25 14.71 17.56; C115 4.29 15.14 16.70; C116 4.26 14.36 15.53; C117 3.18 13.44 15.65; C118 2.54 13.67 16.90; H119 3.01 15.11 18.53; H120 5.01 15.93 16.91; H121 4.92 14.45 14.68; H122 2.91 12.68 14.93; H123 1.70 13.13 17.29; C124 6.62 12.44 19.54; N125 5.72 13.46 19.01; C126 5.85 14.69 19.74; H127 7.67 12.74 19.46; H128 6.41 12.23 20.60; H129 6.50 11.49 19.00; H130 5.19 15.46 19.34; H131 5.60 14.55 20.80; H132 6.88 15.07 19.70; C133 6.93 10.62 16.41; N134 6.38 11.95 16.13; C135 7.47 12.87 15.77; H136 6.13 9.91 16.64; H137 7.48 10.24 15.54; H138 7.63 10.64 17.25; H139 8.02 12.49 14.91; H140 7.08 13.85 15.51; H141 8.17 12.98 16.60; C142 3.30 10.18 16.98; N143 3.94 10.99 18.00; C144 3.70 10.48 19.33; H145 2.20 10.16 17.12; H146 3.51 10.56 15.98; H147 3.65 9.15 17.02; H148 4.16 11.12 20.09; H149 4.10 9.47 19.45; H150 2.62 10.43 19.55", "the path's end": "Si81 5.09 12.29 12.80; O105 5.06 11.55 14.21; H109 6.68 13.40 14.88; Hf113 5.13 11.40 16.23; C114 3.75 12.14 18.22; C115 4.49 13.27 17.83; C116 4.06 13.65 16.53; C117 3.05 12.75 16.13; C118 2.86 11.81 17.17; H119 3.85 11.59 19.14; H120 5.25 13.76 18.42; H121 4.45 14.48 15.95; H122 2.59 12.70 15.15; H123 2.17 10.99 17.16; C124 7.29 9.56 17.10; N125 6.46 10.63 17.61; C126 6.74 10.86 19.00; H127 8.36 9.77 17.23; H128 7.09 8.61 17.61; H129 7.13 9.39 16.03; H130 6.17 11.70 19.40; H131 6.51 9.97 19.62; H132 7.81 11.08 19.17; C133 8.13 12.05 15.17; N134 7.01 12.87 15.68; C135 7.52 13.81 16.68; H136 7.76 11.35 14.41; H137 8.91 12.67 14.73; H138 8.56 11.48 16.00; H139 8.43 14.31 16.32; H140 6.77 14.57 16.90; H141 7.76 13.27 17.59; C142 3.12 9.28 15.11; N143 4.29 9.44 15.95; C144 4.16 8.52 17.07; H145 2.19 9.52 15.65; H146 3.20 9.91 14.23; H147 3.00 8.23 14.78; H148 4.98 8.63 17.78; H149 4.14 7.47 16.72; H150 3.22 8.69 17.62"}, "notes_on_the_results": {"doubts": ["Another proposed path, which might be lower, came to nothing in DFT. The path has a hump, at which no saddle was found."]}, "run_times": ["search for the step's paths with the learned potential PET-MAD and D3(BJ) (150 atoms): 6,619 s on 16 vCPUs (AMD EPYC).", "first guesses at the step's saddles with the learned potential PET-MAD and D3(BJ) (150 atoms): 430 s on 16 vCPUs (Intel Xeon).", "searches for saddles and their ends with a learned potential, and not DFT, 3 runs (150 atoms): 45 to 295 s each on one shared H100.", "turning groups about their bonds, with no energies: 4 s on 4 vCPUs (AMD EPYC).", "relaxations with a learned potential, and not DFT, 2 runs (140 to 150 atoms): 39 to 47 s each on one shared H100.", "checks of the proposed structures with the learned potential PET-MAD and D3(BJ), 2 runs (150 atoms): 74 to 528 s each on 8 vCPUs (AMD EPYC).", "r²SCAN+rVV10 relaxation in our DFT code, with the learned potential PET-MAD choosing the steps, 12 runs (112 to 150 atoms): 40 to 181 s each on 16 vCPUs (AMD EPYC, Intel Xeon).", "r²SCAN+rVV10 single point in our DFT code, with a search for lower electronic states, 15 runs (112 to 150 atoms): 43 to 248 s each on 16 vCPUs (AMD EPYC, Intel Xeon).", "r²SCAN+rVV10 relaxation of a molecule in our DFT code, with the learned potential PET-MAD choosing the steps (38 atoms): 103 s on 16 vCPUs (AMD EPYC).", "r²SCAN+rVV10 single point of a molecule in our DFT code, with a search for lower electronic states (38 atoms): 48 s on 16 vCPUs (AMD EPYC).", "r²SCAN+rVV10 search for saddles and their ends in our DFT code, with the learned potential PET-MAD choosing the steps (150 atoms): 11,663 s on 16 vCPUs (Intel Xeon).", "search for the lowest product with the learned potential PET-MAD and D3(BJ) (150 atoms): 647 s on 16 vCPUs (Intel Xeon).", "r²SCAN+rVV10 relaxation of a molecule in our DFT code, with the learned potential PET-MAD choosing the steps, 2 runs (10 atoms): 24 to 30 s each on 8 vCPUs (AMD EPYC).", "r²SCAN+rVV10 single point of a molecule in our DFT code, with a search for lower electronic states, 2 runs (10 atoms): 23 to 32 s each on 8 vCPUs (AMD EPYC).", "rev-vdW-DF2 single point in our DFT code, with a search for lower electronic states, 2 runs (112 to 140 atoms): 34 to 78 s each on 16 vCPUs (AMD EPYC).", "RPBE single point in our DFT code, with a search for lower electronic states, 2 runs (112 to 140 atoms): 29 to 58 s each on 16 vCPUs (AMD EPYC).", "HSE06-D3(BJ) single point in our DFT code, with a search for lower electronic states (140 atoms): 14 s on one H100.", "ωB97M-V single point in our DFT code, with a search for lower electronic states (140 atoms): 35 s on one H100.", "rev-vdW-DF2 single point of a molecule in our DFT code, with a search for lower electronic states (38 atoms): 42 s on 16 vCPUs (AMD EPYC).", "RPBE single point of a molecule in our DFT code, with a search for lower electronic states (38 atoms): 29 s on 16 vCPUs (AMD EPYC).", "HSE06-D3(BJ) single point of a molecule in our DFT code, with a search for lower electronic states (38 atoms): 12 s on one H200.", "ωB97M-V single point of a molecule in our DFT code, with a search for lower electronic states (38 atoms): 45 s on one H200.", "rev-vdW-DF2 single point of a molecule in our DFT code, with a search for lower electronic states (10 atoms): 27 s on 8 vCPUs (AMD EPYC).", "RPBE single point of a molecule in our DFT code, with a search for lower electronic states (10 atoms): 12 s on 8 vCPUs (AMD EPYC).", "HSE06-D3(BJ) single point of a molecule in our DFT code, with a search for lower electronic states (10 atoms): 25 s on 8 vCPUs (AMD EPYC).", "ωB97M-V single point of a molecule in our DFT code, with a search for lower electronic states (10 atoms): 101 s on 8 vCPUs (Intel Xeon).", "HSE06-D3(BJ) single point in our DFT code, with a search for lower electronic states (112 atoms): 18 s on one H200.", "ωB97M-V single point in our DFT code, with a search for lower electronic states (112 atoms): 29 s on one H200.", "rev-vdW-DF2 single points on 4 structures in our DFT code, with a search for lower electronic states (150 atoms): 296 s on 16 vCPUs (AMD EPYC).", "RPBE single points on 4 structures in our DFT code, with a search for lower electronic states (150 atoms): 198 s on 16 vCPUs (AMD EPYC).", "HSE06-D3(BJ) single points on 4 structures in our DFT code, with a search for lower electronic states (150 atoms): 61 s on one H200.", "ωB97M-V single points on 4 structures in our DFT code, with a search for lower electronic states (150 atoms): 129 s on one H200.", "r²SCAN+rVV10 force constants by finite differences in our DFT code, 6 runs (38 to 150 atoms): 117 to 1,356 s each on 16 vCPUs (AMD EPYC, Intel Xeon).", "r²SCAN+rVV10 force constants by finite differences in our DFT code (10 atoms): 280 s on 8 vCPUs (Intel Xeon)."]}